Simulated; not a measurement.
{"formula": "CrRu4Al3", "space_group": "I4/mmm", "property": "Bader charges", "method": {"name": "r²SCAN, with Bader's analysis of the density", "program": "our DFT code", "known_error": "In our tests on over 100 crystals, our DFT code's and VASP's mean charges of an element differed by 0.01 e in the median, and by about 0.3 e at most, in perchlorates, where our DFT code's match a calculation with all the electrons."}, "notes": ["Sites are numbered by element in the order of the structure's list, and are given only where an element's atoms differ by 0.05 e or more.", "A Bader charge is not an oxidation state: in a salt it's usually smaller, and in an alloy it also counts how the atoms share the space.", "Our own script averages the atoms' charges, and gives any maximum of the density on a bond between two like atoms of a non-metal or metalloid to those atoms.", "Electrons between the atoms, as in an electride, count as an atom's unless the density has a maximum there.", "The remaining notes are on the crystal's structure and ground state.", "r²SCAN puts the magnetic metals Cr, Fe and Co too low in energy beside many of their compounds, so one that has been made can seem unstable, most of all where that element is among its competing phases."], "structure": {"cell": {"a": 4.191, "c": 11.921}, "sites": [["Cr", "2a", 0, 0, 0], ["Ru", "8g", 0, 0.5, 0.1226], ["Al", "2b", 0, 0, 0.5], ["Al", "4e", 0, 0, 0.2513]], "relaxed_in": "r²SCAN", "starting_structure": "a guess, made by putting other elements into another crystal's structure, and relaxing or resizing it with learned potentials"}, "values": {"mean_charges_e": {"Cr": 0.9, "Ru": -1.78, "Al": 2.07}, "charges_of_unlike_sites_e": {"Al1": 2.12, "Al2": 2.05}, "mean_basin_volumes_Å3": {"Cr": 9.4, "Ru": 20.2, "Al": 4.9}}, "ground_state": {"method": "r²SCAN", "program": "our DFT code", "energy_above_hull_meV_per_atom": 9, "magnetic_order": "none"}, "run_times": {"this_property": ["Our DFT code, r²SCAN single point with Bader charges (8 atoms, 864 k-points): 30 s on 4 vCPUs (AMD EPYC)."]}}